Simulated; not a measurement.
{"formula": "GeMoO4", "space_group": "I4_1md", "property": "piezoelectric response", "method": {"name": "r²SCAN+U (U = 2.7 eV on Mo), from the Berry phases and stresses of strained cells, the Born charges and the vibrations at Γ, at 0 K, with those charges from Berry phases, and with the electronic permittivity in HSE06, in its magnetic order", "program": "dft", "known_error": "In our tests of r²SCAN on three crystals like wurtzite, d₃₃ was 2 to 20% from the measured one, and a soft crystal's coefficients, or those whose electrons' and atoms' parts largely cancel, can be much further off; none of those tests was on a magnet."}, "notes": ["Perturbation theory here doesn't take r²SCAN with spin, so the electronic permittivity, on which k² and g rest in part, is HSE06's. In our tests HSE06's electronic permittivity was 5% below the measured one in MnO, and 7 to 25% below PBEsol+U's in four oxides.", "The coefficients are the independent ones of one domain, in Voigt's notation, with x along a and y in the plane of a and b. e is for a held strain, and d for a free crystal.", "The remaining notes are on the crystal's structure and ground state.", "The gap in r²SCAN+U may be too narrow, but a U on Mo or W can also open a gap in a crystal that is really a metal.", "r²SCAN+U can choose the wrong magnetic order, or give one to a crystal that really has none."], "caution": "Some of these results are doubtful; see the notes after them.", "values": {"largest_longitudinal_e_C_per_m2": 0.23, "largest_longitudinal_d_pC_per_N": 1.0, "largest_shear_d_pC_per_N": 2.5, "size_of_hydrostatic_d_pC_per_N": 0.0, "largest_longitudinal_g_mV_m_per_N": 6.2, "largest_thickness_coupling_k2_percent": 0.1, "largest_shear_thickness_coupling_k2_percent": 0.3, "largest_clamped_film_e31f_C_per_m2": 0.37, "largest_harvesting_figure_GPa": 0.8, "e_C_per_m2": {"e15": 0.24, "e31": 0.06, "e33": -0.23}, "d_pC_per_N": {"d15": 2.5, "d31": 0.3, "d33": -0.6}, "elastic_constants_GPa": {"C11": 492, "C12": 37.2, "C13": 168, "C33": 531, "C44": 95.8, "C66": 52.5}}, "structure": {"cell": {"a": 6.404, "c": 6.113}, "sites": [["Ge", "4a", 0, 0, 0], ["Mo", "4a", 0, 0, 0.4978], ["O", "8b", 0, 0.304, 0.0169], ["O", "8b", 0, 0.3067, 0.485]], "relaxed_in": "r²SCAN+U (U = 2.7 eV on Mo)", "starting_structure": "a calculated one from the Alexandria database"}, "ground_state": {"method": "r²SCAN+U", "program": "dft", "energy_above_hull_meV_per_atom": 32, "magnetic_order": "ferromagnetic"}, "notes_on_the_results": {"notes": ["The longitudinal e is largest in size along c, at −0.23 C/m². Of that, −0.19 comes from the electrons with the atoms held, and −0.04 from the atoms' shifts.", "A plate's most nearly longitudinal thickness vibration has a coupling k² of up to 0.1%, with the plate's normal along c. Along it, the static permittivity with the cell held is 13.3, and the stiffness against stretching is 531 GPa. A shear thickness vibration's k² is up to 0.3%, with the normal along any direction normal to c. Its motion is along (x, y, z) = (0.00, 0.00, 1.00) if the normal lies along x, with an e of 0.24 C/m² in size and a stiffness at zero field of 95.8 GPa. The static permittivity along that normal is 19.7.", "In a film that its substrate holds in the plane, the transverse coefficient e₃₁,f, which is the charge on its faces for a stretch in the plane, is up to 0.37 C/m² in size, with the film's normal along (x, y, z) = (0.63, 0.63, 0.45). With that normal, e₃₁,f is −0.37 C/m² for a stretch along (x, y, z) = (−0.32, −0.32, 0.89), against −0.06 for one across that. Of the −0.37, −0.34 comes from the electrons with the atoms held, and −0.03 from the atoms' shifts. The harvesting figure e₃₁,f²/ε is up to 0.8 GPa, with the normal along (x, y, z) = (0.63, 0.63, 0.47), where the film's relative permittivity is 18.3.", "In size, the largest longitudinal d is 1.0 pC/N, along any direction 59° from c. The largest voltage coefficient g of a plate with electrodes on its faces, which is d over the free crystal's permittivity, both along its normal, is 6.2 mV m/N, along any direction 56° from c. The largest shear coefficient of any cut is 2.5 pC/N in size, with the field along any direction normal to c, and the shear in a plane that contains the field. The hydrostatic coefficient, which is the polarisation that an equal pressure on all sides gives, is 0.0 pC/N in size. For a field along the polar axis, in whichever sense gives the larger result, the least of the three principal strain coefficients is −0.3 pC/N. That is no further from zero than its error of 0.8 pC/N, so its sign isn't settled.", "For comparison, the crystal was relaxed again and calculated wholly in PBEsol, with a U of 4.38 eV on Mo. Its volume there is 0.2% larger. That gives a largest longitudinal e of 0.18 C/m² and d of 0.7 pC/N. That relaxation, and any run in PBEsol with phonons or Berry phases, count in this record's times, but not in its values.", "The remaining notes are on the crystal's structure and ground state.", "The gap depends on the magnetic order: on the k-points of the final runs in r²SCAN+U, an order with opposed spins at +10.7 meV per Mo has a gap about 0.5 eV wider than the given order's."]}, "run_times": {"this_property": ["r²SCAN+U finite-difference Γ-point phonons with their ground state (12 atoms, 192 k-points, spin-polarised): 5.0 min on 16 vCPUs (AMD EPYC).", "r²SCAN+U single point with Berry-phase polarisation, 5 runs (12 atoms, 7×7×7 k-mesh, spin-polarised): 88 s to 2.1 min each on 4 vCPUs (AMD EPYC), summing to 9.6 min.", "r²SCAN+U single point with Berry-phase polarisation, 15 runs (12 atoms, spin-polarised): from 47 s (7×7×7 k-mesh) to 1.9 min (9×9×9 k-mesh) on 16 vCPUs (AMD EPYC), summing to 18 min.", "HSE06 single point (12 atoms, 4×4×4 k-mesh, spin-polarised): 57 s on 16 vCPUs (AMD EPYC).", "HSE06 DFPT permittivity and Born charges with their ground state (12 atoms, 4×4×4 k-mesh, 6×6×6 k-mesh for the field's response in a reduced basis, 8×8×8 k-mesh for the sum of the electric susceptibility, 3×3×3 k-mesh for the exact exchange in that response, spin-polarised): 15 min on 32 vCPUs (AMD EPYC).", "PBEsol+U single point, 10 runs (12 atoms, spin-polarised): from 5 s (45 k-points, light settings) to 15 s (72 k-points) on 4 vCPUs (AMD EPYC), summing to 92 s.", "PBEsol+U search for the lowest filling of the orbitals, 2 runs (12 atoms, 3×3×3 k-mesh, spin-polarised, light settings): 4 to 16 s each on 4 vCPUs (AMD EPYC).", "PBEsol+U relaxation (12 atoms, 192 k-points, spin-polarised, 6 steps): 29 s on 4 vCPUs (AMD EPYC).", "PBEsol+U single point with band energies (12 atoms, 7×7×7 k-mesh, bands at 95 k-points, spin-polarised): 13 s on 16 vCPUs (AMD EPYC).", "PBEsol+U single point with band energies (12 atoms, 7×7×7 k-mesh, bands at 12 k-points, spin-polarised): 17 s on 4 vCPUs (AMD EPYC).", "PBEsol+U DFPT Γ-point phonons, permittivity and Born charges with their ground state (12 atoms, 192 k-points, 384-point k-mesh for the field's response in a reduced basis, 640-point k-mesh for the sum of the electric susceptibility, spin-polarised): 4.6 min on 16 vCPUs (AMD EPYC).", "PBEsol+U single point with Berry-phase polarisation, 5 runs (12 atoms, 6×6×6 k-mesh, spin-polarised): 46 to 80 s each on 4 vCPUs (AMD EPYC), summing to 5.4 min.", "Together these used 17 vCPU-hours."]}}